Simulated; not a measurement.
{"formula": "AmHf(BO3)2", "space_group": "R-3c", "property": "band gap", "method": {"name": "HSE06, without phonons or spin–orbit coupling", "program": "our DFT code", "known_error": "We have no test on such magnets, and in our tests on four magnetic dioxides of actinides HSE06 missed the measured gap by 0.3 eV on average."}, "notes": ["The least direct gap is taken within one spin.", "With americium this gap may depend on the code: in our one test, of its diiodide, VASP's was 0.4 eV narrower than our DFT code's.", "HSE06's band edges were sought on its k-mesh, at points where the ground state's bands lie at or near their edges, and where its own levels pointed to a narrower gap. So a place that symmetry doesn't fix is usually taken from those bands, and is only rough.", "Spin–orbit coupling, which is left out, splits a partly filled f shell, and may change this gap markedly.", "Coordinates of k are in the reciprocal axes of the conventional cell.", "The remaining notes are on the crystal's structure and ground state.", "Nearly all the compounds of Am from which the hull is built are copies of like elements' compounds, so a missing competing phase is likelier than usual.", "A partly filled 5f shell has several states in r²SCAN, and a calculation can end in one that is up to 0.1 eV per atom above the lowest, with another gap and another ranking of the magnetic orders. In our tests against measurement, r²SCAN bound trivalent americium too weakly, by about 0.8 eV for each Am atom, and tetravalent by 0.4. So it can make americium divalent where it really isn't.", "The ground state's moments on americium are the spins alone, without the orbital moments that spin–orbit coupling brings. In trivalent americium, the usual kind, the orbital moment cancels the spin, so americium may really have no moment.", "r²SCAN puts the filled 5f levels of americium too high and the empty ones too low, so the real gap may be much wider than r²SCAN's, as it was by 1.5 to 2 eV in our tests of three dioxides.", "r²SCAN can choose the wrong magnetic order, or give one to a crystal that really has none."], "caution": "The crystal's structure or ground state is in some doubt; see the notes after the results.", "structure": {"cell": {"a": 5.036, "c": 33.281}, "sites": [["Am", "6a", 0, 0, 0.25], ["Hf", "6b", 0, 0, 0], ["B", "12c", 0, 0, 0.1303], ["O", "36f", 0.0366, 0.4265, 0.2964]], "relaxed_in": "r²SCAN", "starting_structure": "a guess, made by putting other elements into another crystal's structure, with its cell estimated from like compounds, by learned potentials and a fit to DFT's volumes"}, "values": {"band_gap_eV": 2.42, "gap_type": "indirect, but nearly direct", "valence_top_at": "near k = (0.33, 0, 0.83)", "conduction_bottom_at": "Γ", "least_direct_gap_eV": 2.44, "least_direct_gap_at": "Γ", "band_gap_with_spin_orbit_eV": null}, "ground_state": {"method": "r²SCAN", "program": "our DFT code", "energy_above_hull_meV_per_atom": 18, "band_gap_eV": 1.12, "band_gap_with_spin_orbit_eV": 0.61, "magnetic_order": "ferromagnetic", "kind_of_order_is_decided_in_this_method": false}, "notes_on_the_results": {"notes": ["Both edges belong to the majority spin.", "HSE06 with spin–orbit coupling isn't set up here for magnets. The change that the coupling makes in r²SCAN would leave a gap of 1.92 eV, but what it does to this partly filled shell there needn't hold in HSE06.", "The remaining notes are on the crystal's structure and ground state.", "The magnetic order is undecided, since the lowest states are too close to rank with confidence.", "The gap depends on the order: in r²SCAN and on the same k-points, another state, with opposed spins and no net moment, has a gap that is 0.09 eV wider."]}, "run_times": {"this_property": ["Our DFT code, HSE06 single point with band energies (20 atoms, 32 k-points, bands at 1 k-point, spin-polarised): 87 s on 16 vCPUs (Intel Xeon).", "Our DFT code, PBEsol+U single point (20 atoms, 16 k-points, spin-polarised): 10 s on 4 vCPUs (Intel Xeon).", "Our DFT code, HSE06 single point (20 atoms, 32 k-points, spin-polarised): 91 s on 16 vCPUs (Intel Xeon).", "Together these used 48 vCPU-minutes."]}}